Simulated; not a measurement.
{"formula": "CaLaAuTe3", "space_group": "Cmcm", "property": "spin–orbit splittings at the band edges", "method": {"name": "r²SCAN with spin–orbit coupling", "program": "dft", "known_error": "In our tests on 11 semiconductors with no atom heavier than tellurium, r²SCAN's split-off energies were typically 5% under the measured ones (in Carrier and Wei, arXiv:cond-mat/0403409), while its gaps are usually too narrow, and its spin splittings have had only one test against measurement (Sakano et al., arXiv:1205.3005)."}, "notes": ["The bands, and so the gap, were made self-consistent with spin–orbit coupling, with no atom moved.", "The crystal has an inversion, which with time reversal keeps every level twofold, so no band's spins are split.", "Coordinates of k are in the reciprocal axes of the conventional cell.", "The remaining notes are on the crystal's structure and ground state.", "Without spin–orbit coupling, a narrow gap in r²SCAN+rVV10 of a compound of Sb, Te, Hg or Tl can be too wide as well as too narrow.", "With spin–orbit coupling a gap in r²SCAN+rVV10 is usually too narrow, so it needn't be nearer the real one than the gap without."], "structure": {"cell": {"a": 4.347, "b": 14.545, "c": 11.681}, "sites": [["Ca", "4c", 0, 0.234, 0.25], ["La", "4a", 0, 0, 0], ["Au", "4c", 0, 0.5282, 0.25], ["Te", "4c", 0, 0.9031, 0.25], ["Te", "8f", 0, 0.348, 0.571]], "relaxed_in": "r²SCAN+rVV10", "starting_structure": "a calculated one from the Alexandria database"}, "values": {"r²SCAN_gap_without_the_coupling_eV": 1.04, "r²SCAN_gap_with_the_coupling_eV": 0.88, "valence_top_at": "Γ", "conduction_bottom_at": "near k = (0, 0.71, 0)", "valence_spin_splitting_meV": 0, "valence_spin_splitting_coefficient_α_eV_Å": 0, "conduction_spin_splitting_meV": 0, "conduction_spin_splitting_coefficient_α_eV_Å": 0}, "ground_state": {"method": "r²SCAN+rVV10", "program": "dft", "energy_above_hull_meV_per_atom": 86, "magnetic_order": "none"}, "notes_on_the_results": {"notes": ["Without the coupling, the valence edge at Γ has three levels within 254 meV. With it, the second pair of levels there lies 100 meV lower than the first, and the third 615 meV lower. The closest fit to one threefold level has a split-off energy of 524 meV. That doesn't count as a value, since without the coupling another level lies 644 meV lower, and the coupling here may be strong enough to mingle the two.", "Without the coupling, the conduction edge isn't a threefold level that lies clear of the other bands, so it gets no split-off energy."]}, "run_times": {"this_property": ["r²SCAN single point, 2 runs (12 atoms): 14 s (24 k-points) and 23 s (120 k-points) on 4 vCPUs (AMD EPYC).", "r²SCAN single point with band energies (12 atoms, 24 k-points, bands at 57 k-points): 14 s on 16 vCPUs (AMD EPYC).", "r²SCAN single point with band energies (12 atoms, 24 k-points, bands at 13 k-points): 20 s on 4 vCPUs (AMD EPYC).", "r²SCAN+SOC single point with band energies (12 atoms, 24 k-points, with a search for the band edges over many further k-points): 34 s on 16 vCPUs (AMD EPYC).", "Together these used 17 vCPU-minutes."]}}